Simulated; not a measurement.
{"formula": "La2MoMnSi2C", "space_group": "Cm", "property": "magnetic ground state among collinear orders", "method": {"name": "r²SCAN", "program": "dft", "known_error": "On metals of V to Ni other than oxides and halides in our tests, it told rightly whether a magnet has a net moment or is an antiferromagnet in 82 of 96, made strong magnets' net moments 14% too large on average, and gave moments to 13 of 22 that have no magnetic order. Its competing phases and elements may have used any of our builds. Put on one zero, their energies agreed within 0.13 meV per atom in nine of ten, but about one magnetic run in fifty ended in another state."}, "notes": ["The moments are spins alone, and a site's is that within a sphere whose radius is about 0.4 of its atom's shortest bond.", "A label such as Si1 counts that element's sites, in the structure's order.", "Plain r²SCAN's moments in the antiferromagnetic metals that we tested were about right where the measured ones are large, but 1 to 2 μB too high where those are about 2 μB or less. Plain r²SCAN also gives moments, small or large, to many metals that have no magnetic order."], "caution": "Some of these results are doubtful; see the notes after them.", "values": {"magnetic_order": "antiferromagnetic", "kind_of_order_is_decided_in_this_method": true, "net_moment_μB_per_formula_unit": 0.0, "site_moments_μB": {"Mo": [0.11, -0.11], "Mn": [2.85, -2.85], "Si1": [0.05, -0.05], "C": [0.11, -0.11]}, "list_of_orders": [{"order": "the ground state's order (spins opposed in none of the Mn–Mn pairs at 4.12 Å, none at 6.03 Å and all at 6.40 Å)", "energy_meV_per_magnetic_atom": -9.4}, {"order": "spins opposed in none of the Mn–Mn pairs at 4.12 Å, half at 6.03 Å and all at 6.40 Å", "energy_meV_per_magnetic_atom": -1.1}, {"order": "spins opposed in none of the Mn–Mn pairs at 4.12 Å, none at 6.03 Å and half at 6.40 Å", "energy_meV_per_magnetic_atom": -0.1}, {"order": "spins opposed in none of the Mn–Mn pairs at 4.12 Å, all at 6.03 Å and all at 6.40 Å", "energy_meV_per_magnetic_atom": -0.1}, {"order": "parallel spins", "energy_meV_per_magnetic_atom": 0}, {"order": "spins opposed in all of the Mn–Mn pairs at 4.12 Å, half at 6.03 Å and half at 6.40 Å", "energy_meV_per_magnetic_atom": 107}]}, "structure": {"cell": {"a": 11.331, "b": 4.108, "c": 7.349, "beta": 126.13}, "sites": [["La", "2a", 0, 0, 0], ["La", "2a", 0.1262, 0, 0.5998], ["Mo", "2a", 0.3639, 0, 0.222], ["Mn", "2a", 0.7618, 0, 0.3799], ["Si", "2a", 0.3974, 0, 0.5888], ["Si", "2a", 0.7233, 0, 0.0081], ["C", "2a", 0.5568, 0, 0.2931]], "relaxed_in": "r²SCAN", "starting_structure": "a calculated one from the Open Quantum Materials Database"}, "ground_state": {"method": "r²SCAN", "program": "dft", "energy_above_hull_meV_per_atom": 27}, "notes_on_the_results": {"notes": ["By their coarse meshes of k-points, the list's energies can be several meV off.", "Spins are parallel out to 6.03 Å, and opposed in all of the Mn–Mn pairs at 6.42 Å and in all at 7.35 Å. The spins form alternating (001) layers, 5.9 Å apart.", "This is the lowest state found from nine collinear starts. The list's distances and energies, per Mn, are from rougher runs with fewer k-points, on the structure relaxed from parallel spins. With the two compared states relaxed and with the full k-points, this state lies 10.9 meV per Mn below parallel spins. The list leaves out further states, from +14.3 up."]}}